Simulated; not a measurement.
{"formula": "V2FeNi6", "space_group": "C2/m", "property": "orbital make-up of the electronic states", "method": {"name": "r²SCAN, with Löwdin's projections of the states", "program": "our DFT code", "known_error": "In our tests on 61 crystals, our DFT code and VASP agreed within 0.05 eV on a centre and 1 point on a share nine times in ten, but another choice of orbitals often changes a share by 10 to 60% of itself, and typically moves a centre by 0.1 eV, or by 0.3 for an early metal's d and 0.7 for a metal's p."}, "notes": ["Our DFT code projects the states on free atoms' orbitals, made orthogonal by Löwdin's method, and our own script averages over energy, so counts and shares are approximate.", "A shell's centre is the mean energy of the middle 80% of its filled states, over all its element's atoms, and its marks are the means around their 10% and 90% points. Its count includes its share of the bonds, so a formally empty shell has one too.", "Energies are from the Fermi level, and states are counted down to −12 eV, or −17 for V 3d. A shell may have gaps between its marks, so its centre is a mean and needn't be a level. Weight in a distant band can pull a mark far out, and the centre too.", "Densities of states are of both spins, and are converged to about 5%, except beside narrow peaks and in dips. Those at the Fermi level are averaged over about 0.1 eV, so beside a steep edge they take in its tail.", "The rest of the states lies in shells that aren't named, such as most elements' outer s, or in no orbital, as between the atoms. Most metals' empty p shells aren't projected on, so their neighbours' counts and shares take in part of that weight.", "The remaining notes are on the crystal's structure and ground state.", "r²SCAN puts the magnetic metals Cr, Fe and Co too low in energy beside many of their compounds, so one that has been made can seem unstable, most of all where that element is among its competing phases.", "r²SCAN can give a metal moments that are too large, or that the real one lacks, and can choose the wrong order."], "caution": "The crystal's structure or ground state is in some doubt; see the notes after the results.", "values": {"filled_shells": {"V 3d": {"electrons_per_atom": 4.0, "centre_eV": -2.5, "lower_mark_eV": -4.6, "upper_mark_eV": -0.4}, "Fe 3d": {"electrons_per_atom": 6.7, "centre_eV": -2.96, "lower_mark_eV": -4.7, "upper_mark_eV": -0.8}, "Ni 3d": {"electrons_per_atom": 8.8, "centre_eV": -2.26, "lower_mark_eV": -4.0, "upper_mark_eV": -0.8}}, "states_at_the_fermi_level_per_eV_per_atom": 0.8, "mean_states_per_eV_per_atom_in_ranges_from_the_fermi_level": {"−1.5 to 0 eV": 1.48, "−0.3 to 0 eV": 0.9, "0 to 0.3 eV": 0.81, "0 to 1.5 eV": 0.97}, "shares_at_the_fermi_level_percent": {"Ni 3d": 55, "V 3d": 26, "Fe 3d": 9, "the rest": 10}, "states_at_the_fermi_level_per_eV_per_atom_of_its_element": {"V 3d": 0.93, "Fe 3d": 0.62, "Ni 3d": 0.67}}, "structure": {"cell": {"a": 10.739, "b": 3.461, "c": 5.653, "beta": 108.75}, "sites": [["V", "4i", 0.4394, 0, 0.6716], ["Fe", "2a", 0, 0, 0], ["Ni", "4i", 0.108, 0, 0.6659], ["Ni", "4i", 0.224, 0, 0.3333], ["Ni", "4i", 0.3324, 0, 0.9967]], "relaxed_in": "r²SCAN", "starting_structure": "a calculated one from the Alexandria database"}, "ground_state": {"method": "r²SCAN", "program": "our DFT code", "energy_above_hull_meV_per_atom": 94, "magnetic_order": "ferrimagnetic", "kind_of_order_is_decided_in_this_method": false}, "notes_on_the_results": {"notes": ["Within 1.5 eV of the Fermi level the density of states, per eV and atom and averaged over about 0.1 eV, is highest (2.11) at the lower end of that range. Within 1.5 eV of the Fermi level it is lowest (0.77) at +0.05 eV.", "The remaining notes are on the crystal's structure and ground state.", "The magnetic order is undecided, since the lowest states are too close to rank with confidence."]}, "run_times": {"this_property": ["Our DFT code, r²SCAN single point with density of states (9 atoms, 847 k-points, 4,800-point k-mesh for the density of states, spin-polarised): 1.9 min on 16 vCPUs (AMD EPYC)."]}}